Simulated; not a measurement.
{"formula": "CaNb3O6", "space_group": "Immm", "property": "electronic permittivity and Born charges", "method": {"name": "HSE06 perturbation theory, with the ions held, on the structure from r²SCAN, in its magnetic order and averaged over that order's domains", "program": "dft", "known_error": "In our tests of HSE06 on 15 magnetic insulators, beside four in which it gave no value or didn't finish, the electronic permittivity was typically 6% from the measured one, and no crystal's mean error was much over 10%, except in two compounds of Eu, whose values were 20 and 51% too high, but no tested crystal had a moment on a 4d or 5d metal."}, "notes": ["Those differ slightly, which adds to the error of any difference between the runs, and can by itself fail a check.", "The structure's stability wasn't tested in HSE06.", "The remaining notes are on the crystal's structure and ground state.", "r²SCAN can choose the wrong magnetic order, or give one to a crystal that really has none."], "caution": "Some of these results are doubtful; see the notes after them.", "structure": {"cell": {"a": 6.707, "b": 7.074, "c": 10.277}, "sites": [["Ca", "4e", 0.2474, 0, 0], ["Nb", "4f", 0.3071, 0.5, 0], ["Nb", "8l", 0, 0.2242, 0.2766], ["O", "4i", 0, 0, 0.158], ["O", "4j", 0.5, 0, 0.1594], ["O", "16o", 0.2288, 0.3025, 0.1342]], "relaxed_in": "r²SCAN", "starting_structure": "a calculated one from the Open Quantum Materials Database"}, "values": {"electronic_permittivity": null, "refractive_index": null, "principal_refractive_indices": null, "birefringence": null, "reflectance_below_the_gap": null, "electronic_polarisability_Å3_per_formula_unit": null, "electronic_permittivity_tensor": null, "born_charges_e": null}, "ground_state": {"method": "r²SCAN", "program": "dft", "energy_above_hull_meV_per_atom": 12, "magnetic_order": "antiferromagnetic"}, "notes_on_the_results": {"notes": ["The numbers that follow are only as calculated, and are too unsure to count as results. The response to a field didn't converge with the k-points of our usual mesh, and a run on a finer one gave no result.", "Electronic permittivity ε∞, with the ions held: 8.98 along a, 93.11 along b and 8.51 along c, with a mean of 36.86. Well below the gap and above the vibrations, the mean gives a refractive index of 6.071, and the birefringence is 6.733.", "Born charges in e, as means over directions: Ca +4.39 (principal values +2.25, +2.89 and +8.03), Nb1 −1.62 (principal values −10.46, +2.17 and +3.43), Nb2 +5.38 (principal values +1.39, +5.26 and +9.49), O1 +14.71 (principal values −3.14, −1.97 and +49.24), O2 −18.16 (principal values −51.93, −1.52 and −1.02), O3 −2.52 (principal values −18.27, −2.64 and +13.35).", "Where the gap without exact exchange is narrow or closed, as it is here, HSE06's electronic permittivity can be far off.", "The remaining notes are on the crystal's structure and ground state.", "In r²SCAN, a gap as narrow as this crystal's is often half the real one, or less."]}, "run_times": {"this_property": ["HSE06 single point (40 atoms, 18 k-points, spin-polarised): 67 s on 16 vCPUs (AMD EPYC).", "HSE06 DFPT permittivity and Born charges with their ground state (40 atoms, 18 k-points, spin-polarised): 2.2 h on 32 vCPUs (AMD EPYC).", "PBEsol+U single point (40 atoms, 24 k-points, spin-polarised): 17 s on 16 vCPUs (AMD EPYC).", "PBEsol+U search for the lowest filling of the orbitals (40 atoms, 9 k-points, spin-polarised, light settings): 4.6 min on 4 vCPUs (AMD EPYC).", "PBEsol+U single point, 2 runs (40 atoms, spin-polarised): 23 s (24 k-points) and 59 s (96 k-points) on 16 vCPUs (AMD EPYC).", "PBEsol+U single point with band energies, 2 runs (40 atoms, 96 k-points, spin-polarised): 1.7 min (bands at 14 k-points) and 3.1 min (bands at 78 k-points) on 16 vCPUs (AMD EPYC).", "HSE06 DFPT permittivity and Born charges with their ground state, out of memory (40 atoms, 75 k-points, spin-polarised): 81 min on 32 vCPUs (AMD EPYC).", "Together these used 115 vCPU-hours."]}}